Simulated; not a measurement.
{"formula": "CsGaBr4", "space_group": "Pnma", "property": "refractive index and optical absorption", "method": {"name": "r²SCAN+rVV10 by independent particles, moved to HSE06's gap, without excitons, local fields, phonons or spin–orbit coupling", "program": "dft", "known_error": "In our tests on 54 crystals with direct gaps over 1.2 eV, it missed the refractive index measured below the gap by 3% on average, while Abbe numbers were about a quarter too high, and absorption near the edge was often only half the measured."}, "notes": ["The onsets rest on HSE06's gap, which is too narrow in such halides, and leave out excitons, which lower a real edge and so take back part of that error. In our tests on five, that gap lay from 1.5 eV under the measured edge of absorption to 0.3 above it.", "The remaining notes are on the crystal's structure and ground state.", "The gap of a halide in r²SCAN+rVV10 is typically 25 to 35% too narrow, by our tests."], "caution": "Some of these results are doubtful; see the notes after them.", "values": {"refractive_index_at_long_wavelengths": 1.75, "electronic_permittivity": 3.08, "refractive_index_at_589_nm": 1.79, "refractive_index_at_589_nm_by_polarisation": {"along a": 1.8, "along b": 1.78, "along c": 1.78}, "birefringence_at_long_wavelengths": 0.015, "birefringence_at_589_nm": 0.016, "abbe_number": 32, "onset_of_direct_absorption_at_1_per_μm_eV": 4.85, "onset_above_band_gap_eV": 0.11, "onset_of_direct_absorption_at_10_per_μm_eV": 5.31, "direct_absorption_at_589_nm_per_μm": 0, "efficiency_of_an_ideal_solar_cell_0.5_μm_thick_by_direct_absorption_percent": 0.0}, "structure": {"cell": {"a": 12.1, "b": 7.414, "c": 9.825}, "sites": [["Cs", "4c", 0.1807, 0.25, 0.1742], ["Ga", "4c", 0.0731, 0.25, 0.6922], ["Br", "4c", 0.2302, 0.25, 0.5551], ["Br", "4c", 0.4088, 0.25, 0.9302], ["Br", "8d", 0.0824, -0.0018, 0.8352]], "relaxed_in": "r²SCAN+rVV10", "starting_structure": "a calculated one from the Materials Project"}, "ground_state": {"method": "r²SCAN+rVV10", "program": "dft", "energy_above_hull_meV_per_atom": 10, "magnetic_order": "none"}, "notes_on_the_results": {"notes": ["Every transition is moved up by 0.76 eV, which makes the least direct gap 4.74 eV, as in HSE06. That is also its band gap.", "The transition across r²SCAN+rVV10's least direct gap, at Γ, is forbidden or nearly so: its Kane energy 2|p|²/m is under 0.01 eV. The first transition at that point whose mean Kane energy is 1 eV or more lies 0.09 eV higher.", "Some polarisation reaches 1 per μm at 4.82 eV, and at 5.01 eV all of them do, a spread of 0.18 eV. By axis, it is first reached at 5.01 eV along a, 4.82 eV along b and 4.92 eV along c.", "Up to 12 eV, the mean ε₂, smoothed, has peaks of 2.0 at 6.0 eV and 6.4 at 7.8 eV.", "Spin–orbit coupling, which is left out, narrows the band gap by 0.07 eV, and may move the onsets by as much.", "The remaining notes are on the crystal's structure and ground state.", "The crystal lies 10 meV per atom above another structure of this formula, one built by analogy with a form of CsFeI₄, in space group P2_1/c."]}, "run_times": {"this_property": ["HSE06 single point with band energies (24 atoms, 8 k-points, bands at 4 k-points): 39 s on 32 vCPUs (AMD EPYC).", "r²SCAN+rVV10 single point with independent-particle optics, 2 runs (24 atoms, 24 k-points): 32 s (1 k-point for the optics, 69 empty bands) and 5.3 min (149 empty bands) on 16 vCPUs (AMD EPYC).", "Together these used 1.9 vCPU-hours."]}}